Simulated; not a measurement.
{"formula": "TaFeRhZn", "space_group": "F-43m", "property": "magnetic ordering temperature, exchange couplings and magnons", "method": {"name": "r²SCAN linear response, with a classical Monte Carlo", "program": "The DFT code and UppASD 6.0.2"}, "notes": ["The spins are turned slightly, with all the electrons free to relax, and the energy is mapped on E = −Σ J e·e over pairs of unit vectors, so a positive J favours parallel spins.", "The model leaves out anisotropy, which can hold a collinear order against a small gain.", "The Curie–Weiss temperature is much rougher than an ordering temperature, and can have the wrong sign where couplings compete.", "A coupling's neighbours are the number of such pairs that an atom of its first site has, on average.", "The values leave out spin–orbit coupling.", "The remaining notes are on the crystal's structure and ground state.", "r²SCAN puts the magnetic metals Cr, Fe and Co too low in energy beside many of their compounds, so one that has been made can seem unstable, most of all where that element is among its competing phases.", "r²SCAN can give a metal moments that are too large, or that the real one lacks, and can choose the wrong order."], "caution": "Some of these results are doubtful; see the notes after them.", "values": {"neel_temperature_K": null, "mean_field_temperature_K": null, "curie_weiss_temperature_K": -996, "model_keeps_the_order": false, "magnon_bandwidth_meV": null, "mean_spins_with_what_they_induce_μB": {"Fe": 1.31}, "chief_couplings": [{"pair": "Fe–Fe", "distance_Å": 4.29, "neighbours": 12, "spins": "67% opposed", "J_meV": -19.8}, {"pair": "Fe–Fe", "distance_Å": 6.06, "neighbours": 2, "spins": "parallel", "J_meV": -10.8}, {"pair": "Fe–Fe", "distance_Å": 6.06, "neighbours": 4, "spins": "parallel", "J_meV": 4.6}, {"pair": "Fe–Fe", "distance_Å": 7.43, "neighbours": 8, "spins": "parallel", "J_meV": -1.1}, {"pair": "Fe–Fe", "distance_Å": 7.43, "neighbours": 16, "spins": "opposed", "J_meV": -0.2}, {"pair": "Fe–Fe", "distance_Å": 8.58, "neighbours": 4, "spins": "parallel", "J_meV": 2.2}, {"pair": "Fe–Fe", "distance_Å": 8.58, "neighbours": 8, "spins": "parallel", "J_meV": -0.7}]}, "structure": {"cell": {"a": 6.065}, "sites": [["Ta", "4a", 0, 0, 0], ["Fe", "4c", 0.25, 0.25, 0.25], ["Rh", "4d", 0.75, 0.75, 0.75], ["Zn", "4b", 0.5, 0.5, 0.5]], "relaxed_in": "r²SCAN", "starting_structure": "a calculated one from the Open Quantum Materials Database"}, "ground_state": {"method": "r²SCAN", "program": "dft", "energy_above_hull_meV_per_atom": 98, "magnetic_order": "antiferromagnetic"}, "notes_on_the_results": {"notes": ["The state that began with all its spins parallel has moments of quite other sizes, and lies 9.1 meV per spin above this order in r²SCAN, which is far less than in the model. So its spins don't follow the model, and none of these values can be relied on.", "In this calculation it is a metal. The moment on Rh (0.20 μB) counts as induced, and not as a spin. Induced moments are by Hirshfeld's partitioning.", "All of one atom's couplings add up to: Fe +81.1 meV. In such a sum each counts as positive where it favours this order. The model fades them out between 12 and 24 Å, and each sum is of the faded ones, though the chief couplings are given whole. Pairs that the crystal's symmetry relates have different couplings in this order, which no Heisenberg model on a rigid lattice would give. One cause may be that the order strains the cell, so that the pairs' lengths differ from those listed by up to 0.07 Å. The couplings are therefore averaged, and then add up to: Fe +92.0 meV. In the model, parallel spins lie 175 meV per spin above this order, with the structure held.", "In the model this order is stable against every small turn, so no spiral, canting or other order lies lower. That is for the averaged couplings. With those that were calculated, a small turn lowers this order's energy markedly, so a canted state or another order may lie lower.", "In a classical Monte Carlo (UppASD) it orders at 194 K, against 356 K in mean field. Couplings that oppose this order cancel 50% of those that favour it. The Monte Carlo's figure is sensitive to errors in that share.", "Magnons, by UppASD's linear spin-wave theory without anisotropy: their band is 250 meV wide, and long waves travel at 140 km/s in the fastest direction. The long waves' speed in the slowest direction couldn't be settled. The higher magnons would be broadened by the electrons' spin flips.", "Since the couplings that were calculated leave this order far from stable, neither its ordering temperatures nor its magnons count as values.", "The response is on a k-mesh of 864 points, with a smearing of 0.1 eV.", "A metal's distant couplings converge slowly. In our test on 142 metals of up to 16 atoms, by the force theorem, a k-mesh 1.5 times as fine, with the couplings faded out by 36 Å, changed the mean-field temperature by a median 1%. It changed those stiffnesses and magnon speeds that we would give as values by a median 3%, and one in ten by over 14%, and it reversed the order's stability against small turns in 9 of the metals.", "The remaining notes are on the crystal's structure and ground state.", "In its magnetic order, a distortion strains the crystal by up to 1.1%, which is averaged out in the structure that is given."]}, "run_times": {"this_property": ["r²SCAN single point (8 atoms, 150 k-points, spin-polarised, light settings): 9 s on 4 vCPUs (AMD EPYC).", "r²SCAN single point with exchange couplings (8 atoms, 864 k-points, spin-polarised): 13 min on 16 vCPUs (Intel Xeon).", "UppASD, classical Heisenberg Monte Carlo temperature scan with the model's ground state and spin waves (2 spins and 1,040 couplings per cell, supercells of some thousands of spins): 8.4 min on 2 vCPUs (AMD EPYC).", "Together these used 3.9 vCPU-hours."]}}